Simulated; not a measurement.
{"property": "binding of a point defect to a dislocation", "host": "CdTe", "host_structure": "zinc-blende", "dislocation": "30° Shockley partial", "burgers_vector": "1/6⟨112⟩, 2.68 Å long", "line": "⟨110⟩", "glide_plane": "{111}", "core": "Cd core", "form": "glide set, unreconstructed", "defect": "Sb in place of Te", "series": ["Substitutes for Te, and its vacancy, at the 30° Shockley partial (Cd core) in CdTe, by defect", "Sb in place of Te at the dislocations of CdTe, by dislocation"], "definition": "The defect's energy in the perfect crystal less that at its best place found at the core, each over the same cell without it, so that a positive value means attraction. The defect is defined by the atoms added and removed, and may take any shape. The main value has the Fermi level at the middle of each method's own gap, and on each side the charge that HSE06 makes stable there, among those found. The cores' own bands keep their filling.", "cell": "A periodic cell of 576 atoms, 18.5 Å long along the line, has two straight dislocations of opposite sign, joined by a ribbon of intrinsic stacking fault. Each lies 22 Å from the nearest other, and the cell was strained to cancel its mean stress, except along the line. The two cores are chemically unlike, and can carry opposite charges, which shifts each one's electrostatic potential. One dislocation takes the defect.", "method": "Plane-wave PAW DFT in our DFT code, at 0 K, with no vibrations or spin–orbit coupling. Every run has a cutoff of 330 eV (the middle of its fade, and below the program's default for many elements), with our DFT code's larger frozen core for Cd and Te, and Gaussian smearing of 0.01 eV. r²SCAN relaxed the structures, at its own lattice. The values in HSE06 and a dielectric-dependent r²SCAN hybrid (13.3% exact exchange, which is 1/ε∞ in r²SCAN) are single points on those. Each supercell's energy follows our DFT code's search for lower electronic states, magnetic ones included. The reference is a perfect supercell of 576 atoms with the same length along the line. Forces are under 0.02 eV/Å, at the k-point (¼, ¼, ¼). Charged cells have Kumagai and Oba's correction, with r²SCAN's static permittivity (a mean of 10.7), and the two cells are aligned by the potential at the atoms farthest from the cores. A charge counts only where our own test finds its carriers bound to the defect, and not spread through the cell or along a core. A carrier that only a hybrid's own relaxation would trap is missed.", "search": "At the core the learned potential PET-MAD made 57 relaxations, from unlike sites and from random leaps. At each charge of the main search another learned potential relaxed 37 starts. DFT relaxed 10 structures: the lowest of those and some sites picked for their strain or bonding, and at other charges its own lowest and some with a bond opened. The perfect crystal was searched likewise, with 9 in DFT. At the charge +1 in the perfect crystal, r²SCAN's lowest state is a triplet, but the energy in HSE06 is that of another structure (3 Cd + 1 Te at 2.76–2.91 Å), which in r²SCAN has no net spin and lies 0.14 eV higher.", "known_errors": "This kind of calculation missed its small check against measurements. In Si, r²SCAN binds neutral O 44% and neutral B 90% more strongly than measured, and neutral Au 53% more weakly, though measurements average over sites. A weaker check of sites, mostly against images of nitride alloys, passed with 9 of 10: in eight cases in GaN, AlN and diamond (four from one experiment) r²SCAN puts the solute on the observed side of the core, as its size alone would, and in GaN it picks the dislocation that gathers more Al, but not the one that gathers more Mg. Binding energies in other hosts, and the charge levels, are unchecked. In 15 repeats, a cell with 1.8 times the atoms changed r²SCAN's binding by 0.025 eV (3%) on average, and by up to 0.08 eV (20%) for a charged dopant in GaAs. In 5, a longer line changed it by 0.016 eV (1%) on average. In 29 random cases, two searches from different seeds, one twice as wide and neither with exchanges of atoms, gave main values within 0.05 eV in 25. For a vacancy and an interstitial in SiC they differed by 0.6 and 0.7 eV (19 and 66%). In 6 cases the energy at some charge differed by over 0.1 eV, so the other charges and the levels are less sure. On 67 bindings in 14 semiconductors, r²SCAN in VASP differed by 0.024 eV (2%) on average, and at most by 0.18 eV (43%), for Cu in InP. That leaves out five in which VASP ended in another spin state, and those in which it gave no value. In 58 tests of r²SCAN, PBEsol and RPBE on small cells, these settings gave forces within 0.5% of those at 600 eV with the default cores.", "doubts": ["A charged defect's binding here includes the electrostatic potential of a charged line, which depends on the distance to the other core, and in a real crystal on its screening."], "charge": {"at_the_core": -1, "in_the_perfect_crystal": -1}, "binding_energy_eV": {"r²SCAN": 0.51, "HSE06": 0.53, "dielectric-dependent r²SCAN hybrid": 0.54}, "agreement": "All find attraction. They span 0.03 eV, or 6% of their mean size.", "by_charge": {"+3": {"r²SCAN at the core": "not calculated", "r²SCAN in the perfect crystal": "leaves holes in a band"}, "+1": {"r²SCAN at the core": "leaves holes in a band", "r²SCAN in the perfect crystal": "4 Cd at 2.77–2.85 Å, 2.0 μB"}, "0": {"r²SCAN at the core": "leaves holes in a band", "r²SCAN in the perfect crystal": "4 Cd at 2.77–2.82 Å, 1.0 μB"}, "−1": {"r²SCAN at the core": "4 Cd at 2.69–2.78 Å, 0.0 μB", "r²SCAN in the perfect crystal": "4 Cd at 2.73 Å, 0.0 μB", "binding_eV": {"r²SCAN": 0.51, "HSE06": 0.53}}}, "charge_levels": {"about": "Transitions between the charges that count, in eV above the perfect crystal's valence edge, so with no shallow, hydrogen-like ones. HSE06 has only the charges that r²SCAN makes stable, or nearly so, in or near its gap, at the core or in the crystal. The core's are given only within the window in which the clean core stays neutral, as judged by the clean array's bands and by opening or forming a bond to trap two carriers, with like trials of one.", "r²SCAN": {"crystal's_gap": 1.17, "in_the_perfect_crystal": {"0/−1": 0.2}, "window": [0.36, 1.12], "at_the_core": "none found", "binding_eV_with_the_Fermi_level_at_the_window's_ends": [0.51, 0.51]}, "HSE06": {"crystal's_gap": 1.52, "in_the_perfect_crystal": {"+1/0": 0.28, "0/−1": 0.34}, "window": [0.38, 1.46], "at_the_core": "none found", "binding_eV_with_the_Fermi_level_at_the_window's_ends": [0.53, 0.53]}}, "by_place": {"about": "r²SCAN's binding at each unlike place that it relaxed, with the charge −1 there and in the perfect crystal.", "columns": ["x from the core's middle (Å)", "y", "the clean site's volume (% over the crystal's)", "nearest atoms", "binding (eV)"], "rows": [[2.3, -1.1, 3.3, "4 Cd at 2.69–2.78 Å", 0.51], [-2.3, -1.1, 2.2, "4 Cd at 2.69–2.78 Å", 0.51], [0.1, 2.9, -1.3, "4 Cd at 2.68–2.74 Å", 0.35], [-10.7, 10.2, 0.0, "4 Cd at 2.73 Å", 0.0, "between the dislocations"]]}, "structures_in_r²SCAN": {"about": "Of the main states. Atoms are given in Å from the guest, with z along the line, and at the core y normal to {111}. The crystal's nearest neighbours are 2.84 Å apart. A Löwdin charge depends on its basis, and suits only a comparison of the two places.", "clean_core": {"period_ang": 4.64, "in_9.27_ang_of_line": {"rings_of_3_4_5_or_7_atoms": {}, "atoms_without_their_four_usual_neighbours": {"Cd bonded to 3 Te": 2}}, "shortest_and_longest_bonds_ang": {"Cd–Te": [2.75, 2.91]}, "least_and_greatest_bond_angle_deg": [93, 125]}, "at_the_core": {"ang_from_the_core's_middle": 2.6, "side": "away from the extra half-plane (stretched)", "clean_site's_Voronoi_volume_percent_over_the_crystal's": 3.3, "clean_site's_neighbours": {"Cd": 4}, "electron's_potential_energy_at_the_clean_site_over_the_far_atoms'_eV": -0.48, "nearest_atoms": "4 Cd at 2.69–2.78 Å", "ang_off_its_site": 0.11, "host_atoms_that_moved_over_0.3_bonds": 0, "Lowdin_charge_e": -1.31, "moment_added_to_the_cell_muB": 0.0, "charge_correction_eV": 0.06, "atoms": ["Sb 0.00 0.00 0.00", "Cd -2.29 1.24 0.65", "Cd 1.40 1.00 -2.15", "Cd -0.22 -2.75 -0.21", "Cd 1.35 0.97 2.23", "Te 1.16 -3.79 2.10", "Te 1.67 3.84 -1.83", "Cd -2.24 1.24 -3.79", "Te 0.09 0.00 -4.59", "Te 4.05 0.01 -2.26", "Te 4.03 0.01 2.41", "Te 1.14 -3.80 -2.52", "Te 0.08 0.02 4.71", "Te -2.31 4.03 0.84", "Te -2.92 -3.73 -0.61", "Cd 0.41 4.85 0.52", "Te -4.69 0.04 1.41", "Te 1.65 3.78 2.81"]}, "in_the_perfect_crystal": {"nearest_atoms": "4 Cd at 2.73 Å", "ang_off_its_site": 0.0, "host_atoms_that_moved_over_0.3_bonds": 0, "Lowdin_charge_e": -1.31, "moment_added_to_the_cell_muB": 0.0, "charge_correction_eV": 0.06, "atoms": ["Sb 0.00 0.00 0.00", "Cd -1.29 0.91 2.23", "Cd -1.29 0.91 -2.23", "Cd 2.57 0.91 0.00", "Cd 0.00 -2.73 0.00", "Te -0.02 0.01 4.64", "Te -0.02 0.01 -4.64", "Te 2.70 3.79 0.00", "Te 4.03 0.01 2.31", "Te 4.03 0.01 -2.31", "Te -2.67 -3.81 0.00", "Te -1.35 3.79 -2.34", "Te -1.35 3.79 2.34", "Te 1.33 -3.81 2.31", "Te 1.33 -3.81 -2.31", "Te -4.02 0.01 -2.34", "Te -4.02 0.01 2.34"]}}, "run_times": ["r²SCAN relaxation of the host alone in the dipole's cell, with a search for lower electronic states, in our DFT code (576 atoms): 81 s on one H200.", "a search of a defect's sites and shapes, with the learned potential PET-MAD, 2 runs (576 atoms): 136 to 211 s each on 16 vCPUs (AMD EPYC, AMD EPYC 9755).", "r²SCAN relaxation of the defect in the dipole's cell, with a search for lower electronic states, in our DFT code, 10 runs (576 atoms): 70 to 464 s each on one H100.", "relaxations with a learned potential, and not DFT, 7 runs (576 atoms): 3 to 11 s each on one shared H100.", "HSE06 single point of the defect in the dipole's cell, with a search for lower electronic states, in our DFT code, 2 runs (576 atoms): 166 to 184 s each on one H100.", "HSE06 single point of the host alone in the dipole's cell, with a search for lower electronic states, in our DFT code (576 atoms): 143 s on one H200.", "r²SCAN relaxation of carriers that the clean core traps, in the dipole's cell, with a search for lower electronic states, in our DFT code, 2 runs (576 atoms): 77 to 381 s each on one H200.", "r²SCAN relaxation of carriers that the clean core traps, in the dipole's cell, with a search for lower electronic states, in our DFT code, 4 runs (576 atoms): 81 to 231 s each on one H100.", "dielectric-dependent r²SCAN hybrid single point of the defect in the dipole's cell, with a search for lower electronic states, in our DFT code (576 atoms): 248 s on one H100.", "dielectric-dependent r²SCAN hybrid single point of the host alone in the dipole's cell, with a search for lower electronic states, in our DFT code (576 atoms): 204 s on one H200.", "r²SCAN relaxation of the host alone in the perfect supercell, with a search for lower electronic states, in our DFT code (576 atoms): 61 s on one H100.", "r²SCAN relaxation of the defect in the perfect supercell, with a search for lower electronic states, in our DFT code, 6 runs (576 atoms): 69 to 414 s each on one H200.", "r²SCAN relaxation of the defect in the perfect supercell, with a search for lower electronic states, in our DFT code, 3 runs (576 atoms): 103 to 266 s each on one H100.", "HSE06 single point of the defect in the perfect supercell, with a search for lower electronic states, in our DFT code, 2 runs (576 atoms): 164 to 248 s each on one H100.", "HSE06 single point of the host alone in the perfect supercell, with a search for lower electronic states, in our DFT code (576 atoms): 135 s on one H200.", "HSE06 single point of the defect in the perfect supercell, with a search for lower electronic states, in our DFT code, 2 runs (576 atoms): 138 to 203 s each on one H200.", "dielectric-dependent r²SCAN hybrid single point of the defect in the perfect supercell, with a search for lower electronic states, in our DFT code (576 atoms): 226 s on one H100.", "dielectric-dependent r²SCAN hybrid single point of the host alone in the perfect supercell, with a search for lower electronic states, in our DFT code (576 atoms): 201 s on one H200."]}